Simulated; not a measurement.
{"formula": "TlCr2Se4", "space_group": "P2/m", "property": "orbital make-up of the electronic states", "method": {"name": "r²SCAN+rVV10, with Löwdin's projections of the states", "program": "our DFT code", "known_error": "In our tests on 61 crystals, our DFT code and VASP agreed within 0.05 eV on a centre and 1 point on a share nine times in ten, but another choice of orbitals often changes a share by 10 to 60% of itself, and typically moves a centre by 0.1 eV, or by 0.3 for an early metal's d and 0.7 for a metal's p."}, "notes": ["Our DFT code projects the states on free atoms' orbitals, made orthogonal by Löwdin's method, and our own script averages over energy, so counts and shares are approximate.", "A shell's centre is the mean energy of the middle 80% of its filled states, over all its element's atoms, and its marks are the means around their 10% and 90% points. Its count includes its share of the bonds, so a formally empty shell has one too.", "Energies are from the Fermi level, and states are counted down to −17 eV. A shell may have gaps between its marks, so its centre is a mean and needn't be a level. Weight in a distant band can pull a mark far out, and the centre too.", "Densities of states are of both spins, and are converged to about 5%, except beside narrow peaks and in dips. Those at the Fermi level are averaged over about 0.1 eV, so beside a steep edge they take in its tail.", "The rest of the states lies in shells that aren't named, such as most elements' outer s, or in no orbital, as between the atoms. Most metals' empty p shells aren't projected on, so their neighbours' counts and shares take in part of that weight.", "These states are calculated without spin–orbit coupling, which would split Se 4p and Tl 6p.", "The remaining notes are on the crystal's structure and ground state.", "Without a U, r²SCAN+rVV10 can turn an insulating sulfide or selenide with moments into a metal, as r²SCAN did GaV₄S₈ in our tests, though most such metals had no gap in HSE06 either.", "r²SCAN+rVV10 can give a metal moments that are too large, or that the real one lacks, and can choose the wrong order."], "structure": {"cell": {"a": 6.182, "b": 3.627, "c": 7.733, "beta": 90.51}, "sites": [["Tl", "1a", 0, 0, 0], ["Cr", "1c", 0, 0, 0.5], ["Cr", "1h", 0.5, 0.5, 0.5], ["Se", "2m", 0.3342, 0, 0.3161], ["Se", "2n", 0.1674, 0.5, 0.6834]], "relaxed_in": "r²SCAN+rVV10", "starting_structure": "a calculated one, made by putting other elements into a structure from the Materials Project or the Crystallography Open Database and relaxing it with the learned potential PET-OMat"}, "values": {"filled_shells": {"Tl 6s": {"electrons_per_atom": 1.8, "centre_eV": -4.76, "lower_mark_eV": -6.4, "upper_mark_eV": -1.4}, "Tl 6p": {"electrons_per_atom": 1.0, "centre_eV": null, "lower_mark_eV": null, "upper_mark_eV": -1.1}, "Cr 3d": {"electrons_per_atom": 4.8, "centre_eV": -1.99, "lower_mark_eV": -4.7, "upper_mark_eV": -0.7}, "Se 4p": {"electrons_per_atom": 4.5, "centre_eV": -2.63, "lower_mark_eV": -4.7, "upper_mark_eV": -0.8}}, "states_at_the_fermi_level_per_eV_per_atom": 0.32, "mean_states_per_eV_per_atom_in_ranges_from_the_fermi_level": {"−1.5 to 0 eV": 0.8, "−0.3 to 0 eV": 0.42, "0 to 0.3 eV": 0.3, "0 to 1.5 eV": 0.12}, "shares_at_the_fermi_level_percent": {"Se 4p": 69, "Cr 3d": 22, "Tl 6s": 5, "Tl 6p": 1, "the rest": 3}, "states_at_the_fermi_level_per_eV_per_atom_of_its_element": {"Tl 6s": 0.1, "Tl 6p": 0.032, "Cr 3d": 0.25, "Se 4p": 0.38}}, "ground_state": {"method": "r²SCAN+rVV10", "program": "our DFT code", "energy_above_hull_meV_per_atom": 33, "magnetic_order": "ferromagnetic"}, "notes_on_the_results": {"notes": ["Part of Tl 6p lies far down, among the s bands, which pull its lower mark down to −13.0 eV, and can pull its centre too, which comes out at −4.94 eV, so neither is given as a value.", "Within 1.5 eV of the Fermi level the density of states, per eV and atom and averaged over about 0.1 eV, is highest (1.29) at −1.20 eV. It stays above half of that from −2.98 to −0.43 eV, which reaches beyond those 1.5 eV. Within 1.5 eV of the Fermi level it is lowest (0.002) at +0.75 eV."]}, "run_times": {"this_property": ["Our DFT code, r²SCAN+rVV10 single point with density of states (7 atoms, 300 k-points, 1,782-point k-mesh for the density of states, spin-polarised): 1.9 min on 16 vCPUs (Intel Xeon)."]}}